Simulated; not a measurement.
{"formula": "SrVO3", "space_group": "Cmcm", "property": "band gap and magnetic moments under pressure", "method": {"name": "r²SCAN+U (U = 1 eV on V), from cells of slightly less and more volume with the shape and atoms relaxed, at 0 K", "program": "dft", "known_error": "In our tests of r²SCAN on nine mostly stiff crystals without moments, the gap's dE/d ln V was on average 1.0 eV from the measured one and its dE/dP 7 meV per GPa, though a soft crystal's error per GPa can be many times that, and those tests say nothing of a magnet's slopes."}, "notes": ["The remaining notes are on the crystal's structure and ground state.", "r²SCAN+U can choose the wrong magnetic order, or give one to a crystal that really has none.", "A U can give moments to a compound with one d electron that really has none, as it does the metal SrVO₃, and VO₂, whose ions really pair."], "caution": "Some of these results are doubtful; see the notes after them.", "structure": {"cell": {"a": 5.6, "b": 12.199, "c": 5.352}, "sites": [["Sr", "4c", 0, 0.1096, 0.25], ["V", "4c", 0, 0.4451, 0.25], ["O", "4c", 0, 0.3081, 0.25], ["O", "8e", 0.2802, 0, 0]], "relaxed_in": "r²SCAN+U (U = 1 eV on V)", "starting_structure": "a guess, made by putting other elements into another crystal's structure, and relaxing or resizing it with learned potentials"}, "values": {"gap_slope_with_pressure_meV_per_GPa": null, "gap_slope_with_log_volume_eV": null, "least_direct_gap_slope_with_log_volume_eV": 1.11, "log_moment_slope_with_log_volume": 0.27, "hydrostatic_bulk_modulus_GPa": 74.9}, "ground_state": {"method": "r²SCAN+U", "program": "dft", "energy_above_hull_meV_per_atom": 67, "band_gap_eV": 2.11, "magnetic_order": "ferromagnetic", "kind_of_order_is_decided_in_this_method": false}, "notes_on_the_results": {"notes": ["With 2% less and more volume (steps of 0.02 in ln V), and the shape and atoms relaxed, in the same magnetic order, the pressure changes by +1.55 and −1.45 GPa, which is a bulk modulus of 74.9 GPa. Each 1% of volume changes a by 0.52%, b by 0.10% and c by 0.38%.", "The r²SCAN+U gap changes by −19 meV when squeezed and by +8 meV when stretched. Those make no single slope, as the bottom of the conduction bands moves to another k-point when squeezed. The squeezed side alone gives a dE/d ln V of 0.96 eV and the stretched side 0.42, and neither counts as a result.", "The least direct gap changes by −26 meV when squeezed and by +19 meV when stretched, so its dE/d ln V is 1.11 eV and its dE/dP is −14.8 meV per GPa.", "The integral of the spin density's size, which is 0.24 μB per atom, changes by −0.53% when squeezed and by +0.54% when stretched, so d ln m/d ln V is 0.27. The net moment doesn't change.", "Its elastic constants didn't settle whether the structure is mechanically stable, and these results are for it with its symmetry kept.", "The remaining notes are on the crystal's structure and ground state.", "The crystal lies 67 meV per atom above another structure of this formula, one built by analogy with a form of CaVO₃, in space group Cmmm.", "Another structure of this formula, a measured one (COD 1512117) in space group Pm-3m, lies 56 meV per atom below the crystal.", "The magnetic order is undecided, since the lowest states are too close to rank with confidence.", "The gap depends on the order: in r²SCAN+U and on the same k-points, another state, with opposed spins and no net moment, has a gap that is 0.06 eV wider."]}, "run_times": {"this_property": ["r²SCAN+U relaxation in a fixed cell, 6 runs (10 atoms, 200 k-points, spin-polarised): from 7 s (3 steps) to 45 s (6 steps) on 16 vCPUs, summing to 1.7 min.", "r²SCAN+U single point with band energies, 3 runs (10 atoms, 200 k-points, spin-polarised): from 8 s to 26 s (both of those: bands at 51 k-points) on 16 vCPUs, summing to 44 s.", "Together these used 39 vCPU-minutes."]}}